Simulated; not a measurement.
{"formula": "CaTa3S6", "space_group": "P6_3/mcm", "property": "band gap", "method": {"name": "HSE06, without phonons or spin–orbit coupling, but for the values that name the coupling", "program": "dft", "known_error": "In our tests HSE06 closed several narrow gaps, of up to 0.3 eV, and an optical one of 0.75 eV. A zero can also be false where the real crystal has a lower symmetry."}, "notes": ["The calculation keeps the crystal's symmetry, so it could miss a gap that needs orbitals or charges to order, or atoms to pair."], "structure": {"cell": {"a": 5.799, "c": 14.265}, "sites": [["Ca", "2b", 0, 0, 0], ["Ta", "2a", 0, 0, 0.25], ["Ta", "4c", "1/3", "2/3", 0.25], ["S", "12k", 0.3359, 0, 0.1412]], "relaxed_in": "r²SCAN", "starting_structure": "a guess, made by putting other elements into another crystal's structure, and relaxing or resizing it with learned potentials"}, "values": {"band_gap_eV": 0.0, "band_gap_with_spin_orbit_eV": 0.0}, "ground_state": {"method": "r²SCAN", "program": "dft", "energy_above_hull_meV_per_atom": 0, "band_gap_eV": 0.0, "band_gap_with_spin_orbit_eV": 0.0, "magnetic_order": "none"}, "notes_on_the_results": {"notes": ["When HSE06 is made self-consistent with spin–orbit coupling, there is still no gap."]}, "run_times": {"this_property": ["HSE06 single point with band energies (20 atoms, 50 k-points, bands at 5 k-points): 56 s on 16 vCPUs (AMD EPYC).", "HSE06 single point (20 atoms, 50 k-points): 32 s on 16 vCPUs (AMD EPYC).", "r²SCAN+SOC single point with band energies (20 atoms, 108 k-points, with a search for the band edges over many further k-points): 21 s on 16 vCPUs (AMD EPYC).", "HSE06+SOC single point with band energies (20 atoms, 50 k-points, bands at 1 k-point): 4.0 min on 16 vCPUs (AMD EPYC).", "Together these used 94 vCPU-minutes."]}}